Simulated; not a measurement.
{"formula": "BaFe2Se3", "space_group": "Pm", "property": "magnetic ordering temperature, exchange couplings and magnons", "method": {"name": "r²SCAN linear response, with a classical Monte Carlo", "program": "The DFT code and UppASD 6.0.2", "known_error": "On insulators it came within a fifth of the measured ordering temperature for 10 of 16 in our first test, but within a quarter for only 3 of 11 in a second, where it gave 0.5 to 5 times the measured one."}, "notes": ["The spins are turned slightly, with all the electrons free to relax, and the energy is mapped on E = −Σ J e·e over pairs of unit vectors, so a positive J favours parallel spins.", "The magnons are from linear spin-wave theory without anisotropy.", "The response is on a k-mesh of 60 points, with 252 empty bands and a smearing of 0.05 eV.", "The Curie–Weiss temperature is much rougher than an ordering temperature, and can have the wrong sign where couplings compete.", "A coupling's neighbours are the number of such pairs that an atom of its first site has, on average.", "With the same couplings, quantum spins S would have mean-field and Curie–Weiss temperatures (S + 1)/S times as large as these classical ones.", "For Cr, Mn, Fe and Ni, r²SCAN's couplings are about 1.1 to 1.7 times too strong (judging by Alaei et al., arXiv:2504.15764). Classical spins order too low, which partly hides that in the temperature.", "An element's sites are numbered as they come in the structure.", "The remaining notes are on the crystal's structure and ground state.", "r²SCAN's large moments can open a gap in a chalcogenide or pnictide of Fe, Co or Ni that is really a metal, as FeSe is, though a real gap may also be over twice as wide.", "r²SCAN+rVV10 can choose the wrong magnetic order, or give one to a crystal that really has none."], "caution": "Some of these results are doubtful; see the notes after them.", "values": {"neel_temperature_K": 476, "mean_field_temperature_K": 1390, "curie_weiss_temperature_K": 210, "model_keeps_the_order": true, "magnon_bandwidth_meV": 319, "fastest_magnon_speed_km_per_s": 43, "slowest_magnon_speed_km_per_s": 12, "mean_spins_with_what_they_induce_μB": {"Fe2": 3.69, "Fe1": 3.66}, "chief_couplings": [{"pair": "Fe1–Fe1", "distance_Å": 2.53, "neighbours": 1, "spins": "parallel", "J_meV": 130.1}, {"pair": "Fe1–Fe1", "distance_Å": 2.87, "neighbours": 1, "spins": "opposed", "J_meV": -96.5}, {"pair": "Fe2–Fe2", "distance_Å": 2.56, "neighbours": 1, "spins": "parallel", "J_meV": 106.8}, {"pair": "Fe2–Fe2", "distance_Å": 2.85, "neighbours": 1, "spins": "opposed", "J_meV": -89.8}, {"pair": "Fe2–Fe1", "distance_Å": 2.59, "neighbours": 1, "spins": "parallel", "J_meV": 99.7}, {"pair": "Fe2–Fe1", "distance_Å": 3.63, "neighbours": 1, "spins": "parallel", "J_meV": -5.7}, {"pair": "Fe2–Fe1", "distance_Å": 3.86, "neighbours": 1, "spins": "opposed", "J_meV": -44.2}, {"pair": "Fe2–Fe1", "distance_Å": 6.48, "neighbours": 1, "spins": "opposed", "J_meV": -5.3}, {"pair": "Fe2–Fe1", "distance_Å": 6.7, "neighbours": 1, "spins": "opposed", "J_meV": -2.0}]}, "measured": ["Measured on BaFe2Se3 (Pnma): Néel temperature 254.6 K (roughly, by neutron diffraction, on a powder).", "Measured on BaFe2Se3 (Pnma): highest magnon energy 198 meV (the centre of the highest band, at 5 K, by inelastic neutron scattering, on a powder)."], "structure": {"cell": {"a": 7.526, "b": 5.403, "c": 7.591, "beta": 106.54}, "sites": [["Ba", "1a", 0, 0, 0], ["Ba", "1b", 0.3607, 0.5, 0.6459], ["Fe", "2c", 0.5244, 0.234, 0.2003], ["Fe", "2c", 0.8362, 0.2366, 0.457], ["Se", "1a", 0.102, 0, 0.4536], ["Se", "1a", 0.4504, 0, 0.9199], ["Se", "1a", 0.5674, 0, 0.4957], ["Se", "1b", 0.2673, 0.5, 0.1927], ["Se", "1b", 0.7815, 0.5, 0.1848], ["Se", "1b", 0.912, 0.5, 0.7267]], "relaxed_in": "r²SCAN+rVV10", "starting_structure": "a calculated one from the Materials Project"}, "ground_state": {"method": "r²SCAN+rVV10", "program": "dft", "energy_above_hull_meV_per_atom": 0, "magnetic_order": "antiferromagnetic"}, "notes_on_the_results": {"notes": ["In this calculation it is an insulator. The moments on Se3 (0.15 μB), Se1 (0.14 μB) and Se2 (0.13 μB) count as induced, and not as spins.", "All of one atom's couplings add up to: Fe2 +337, Fe1 +379 meV. In such a sum each counts as positive where it favours this order. The model fades them out between 7 and 14 Å, and each sum is of the faded ones, though the chief couplings are given whole. In the model, parallel spins lie 152 meV per spin above this order, with the structure held.", "In the model this order is stable against every small turn, so no spiral, canting or other order lies lower.", "In one direction its order has next to no stiffness, since its layers or chains are hardly coupled or since couplings cancel, and a lone layer or chain of such spins never quite orders. So the Monte Carlo's figure is only an estimate: the temperature at which the order spreads across the finite sample that was simulated, or across one of its layers. Whether and where the real crystal orders would depend on its anisotropy and on quantum fluctuations, which are left out.", "The remaining notes are on the crystal's structure and ground state.", "The crystal's relaxation began in space group Cmcm with 12 atoms in the primitive cell, and didn't keep that symmetry."]}, "run_times": {"this_property": ["r²SCAN single point (24 atoms, 30 k-points, spin-polarised, light settings): 14 s on 16 vCPUs (AMD EPYC).", "r²SCAN single point with exchange couplings (24 atoms, 60 k-points, spin-polarised): 14 min on 32 vCPUs (AMD EPYC).", "UppASD, classical Heisenberg Monte Carlo temperature scan with the model's ground state and spin waves (8 spins and 600 couplings per cell, supercells of some thousands of spins): 25 s on 16 vCPUs (AMD EPYC).", "Together these used 7.6 vCPU-hours."]}}